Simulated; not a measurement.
{"formula": "IrP3O9", "space_group": "P-1", "property": "point defect", "of": {"defect": "O vacancy", "site": ["O", "2i", 0.3297, 0.8779, 0.0689]}, "method": {"name": "DD-RSH-CAM supercell at one k-point, with the atoms held where r²SCAN left them after a search in PBEsol, and corrected for its size", "program": "VASP 6.6.1, with our DFT code for the band gap and the permittivities, and pydefect 0.10.1 for the correction", "known_error": "Seven anion vacancies' levels were 0.2 eV from measured ones on average."}, "notes": ["Charges from +2 to −2 were calculated, in a supercell of 104 atoms whose images lie 11.7 Å apart. There, at one mean-value k-point, away from Γ, VASP relaxed ten defect structures with PBEsol, and then, with r²SCAN, the best at each charge that the defect held. A relaxation stops, often at its first step in the second functional, once it is predicted to gain under 4 meV more in the first or 8 meV in the second, and that gain is counted. One that runs out of steps may have up to 50 meV left. The size correction (after Kumagai and Oba) uses a static permittivity of 4.5 to 4.6 by axis. Of three sites it is on the one that is lowest at a charge of +2, by 0.10 and 1.14 eV in PBEsol. Its other charges were started only there, and on another site its levels may differ. Of the nine sites that O has, only three were calculated.", "The remaining notes are on the crystal's structure and ground state.", "In our tests on compounds of Rh, Ir, Pd, Pt or Au with oxygen or a halogen, the gap in r²SCAN was typically 30 to 50% narrower than HSE06's, which may itself be too wide.", "With spin–orbit coupling a gap in r²SCAN is usually too narrow, so it needn't be nearer the real one than the gap without."], "caution": "Some of these results are doubtful; see the notes after them.", "structure": {"cell": {"a": 5.012, "b": 7.053, "c": 10.382, "alpha": 98.48, "beta": 92.13, "gamma": 92.15}, "sites": [["Ir", "1a", 0, 0, 0], ["Ir", "1g", 0, 0.5, 0.5], ["P", "2i", 0.2363, 0.3076, 0.2303], ["P", "2i", 0.4767, 0.0478, 0.8202], ["P", "2i", 0.4997, 0.3349, 0.6411], ["O", "2i", 0.0858, 0.2925, 0.3505], ["O", "2i", 0.0904, 0.2688, 0.1003], ["O", "2i", 0.1873, 0.0789, 0.8429], ["O", "2i", 0.2042, 0.3538, 0.6254], ["O", "2i", 0.3297, 0.8779, 0.0689], ["O", "2i", 0.3385, 0.6613, 0.4769], ["O", "2i", 0.3807, 0.5133, 0.2387], ["O", "2i", 0.452, 0.8608, 0.3062], ["O", "2i", 0.485, 0.1721, 0.2305]], "relaxed_in": "r²SCAN", "starting_structure": "a calculated one from the Materials Project"}, "values": {"host_band_gap_eV": 7.38, "stable_charges": [0, -1, -2], "further_charges_may_be_stable": true, "transition_levels": [{"charges": "0/-1", "above_valence_band_eV": 5.17, "below_conduction_band_eV": 2.21}, {"charges": "-1/-2", "above_valence_band_eV": 7.13, "below_conduction_band_eV": 0.24}]}, "ground_state": {"method": "r²SCAN", "program": "our DFT code", "energy_above_hull_meV_per_atom": 0, "magnetic_order": "none"}, "notes_on_the_results": {"notes": ["VASP then ran DD-RSH-CAM on three of the defect's structures and on the perfect cell, with the atoms held. Those are the states that were stable in r²SCAN or might become so, and the hybrid hasn't tested any other charge. The valence-band top is the perfect cell's highest level, moved by r²SCAN's step from its k-point to the true top, and the gap of 7.4 eV is DD-RSH-CAM's by our DFT code. These values leave out spin–orbit coupling, which narrows the ground state's gap by 0.15 eV. DD-RSH-CAM's share of exact exchange falls from 100% at short range to 36% at long range, which is the inverse of the crystal's electronic permittivity, and is half way between at 0.4 Å. Where a band edge is made of d levels whose shell isn't full, DD-RSH-CAM's gap can be far too wide: by 1 to 3 eV in the monoxides from MnO to NiO (Liu et al., 2020, J. Phys.: Condens. Matter 32, 015502). In our tests it is 0.7 eV too wide in TiO₂, whose shell is empty, and in LiCoO₂, whose cobalt has no moment, it is 6.5 eV where HSE06 gives 4.2.", "As the Fermi level rises through the gap, the defect's charge goes from 0 to −1, then −2. (0/−1) lies 5.17 eV above the valence-band top and 2.21 eV below the conduction-band bottom. (−1/−2) lies 7.13 eV above the valence-band top and 0.24 eV below the conduction-band bottom. No positive state was found to be stable in the gap.", "Counting from the valence-band top, the study from r²SCAN's energies, in HSE06's gap of 4.2 eV, has (0/−1) at 3.10 eV. That puts (0/−1) 1.13 eV below HSE06's conduction-band bottom.", "At a charge of 0, its nearest P (at first 1.50 Å away) moves about 0.5 Å inwards. At a charge of −1, with one unpaired electron and 83% of the atoms' spin on one Ir, its nearest P (at first 1.50 Å away) moves about 0.4 Å inwards. At a charge of −2, its nearest P (at first 1.50 Å away) moves about 0.75 Å inwards.", "At a charge of −1, DD-RSH-CAM leaves a force of 2.2 eV/Å, net of any in the perfect cell, on an atom, so that state might gain up to some tenths of an eV by relaxing.", "That near the conduction-band bottom, and at so high a charge, (−1/−2) may not lie in the gap at all, given the error of the correction for the cell's size.", "The study in r²SCAN has these doubts, which the hybrid hasn't tested. At a charge of +2, the P that has lost its O may regain a fourth bond by sharing an anion from nearby. Two thirds of such vacancies relaxed to that form in our runs, but no starting structure had it, and this one may have missed it. Of eight that missed it and were repeated in a larger supercell, two reached it there, in zircon-type YVO₄ and ScVO₄, and their energies fell by 1.7 and 1.0 eV. So here the energy at +2 may be too high, and a level too low or missing.", "In the study in r²SCAN, the last electron at a charge of −1 and −2 is bound hardly more deeply, if at all, than one that traps itself in the perfect crystal, which gains 1.13 eV with its self-interaction avoided. So it may belong or pass to the host, and those charges may not be stable."]}, "run_times": {"this_property": ["Our DFT code, r²SCAN DFPT permittivity and Born charges with their ground state (26 atoms, 48 k-points, further k-points of its own for the field's response): 28 s on 16 vCPUs (AMD EPYC).", "Our DFT code, RPA@r²SCAN dielectric matrix at one q-point with its ground state (26 atoms, 2 k-points, 1,512 empty bands, 150 eV screening cutoff): 60 s on 16 vCPUs (AMD EPYC).", "Our DFT code, DD-RSH-CAM single point (26 atoms, 30 k-points): 5.7 min on 16 vCPUs (AMD EPYC).", "Our DFT code, DD-RSH-CAM's screened stand-in single point with band energies (26 atoms, 30 k-points, bands at 6 k-points): 6.0 min on 16 vCPUs (AMD EPYC).", "Our DFT code, r²SCAN single point (26 atoms, 30 k-points): 19 s on 4 vCPUs (AMD EPYC).", "Our DFT code, HSE06 single point with band energies (26 atoms, 30 k-points, bands at 6 k-points): 3.2 min on 16 vCPUs (AMD EPYC).", "Our DFT code, r²SCAN single point with band energies (26 atoms, 64 k-points, bands at 4 k-points): 11 s on 16 vCPUs (AMD EPYC).", "Our DFT code, r²SCAN DFPT Γ-point phonons, permittivity and Born charges with their ground state (26 atoms, 48 k-points, further k-points of its own for the field's response): 98 s on 16 vCPUs (AMD EPYC).", "pydefect, finite-size charge corrections, 13 runs: 2 to 3 s each on 4 vCPUs, summing to 29 s.", "Its runs, timed or not, include those on the perfect crystal, and the semilocal search for the defect's structures."]}}